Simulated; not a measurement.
{"formula": "EuRhSi3", "space_group": "I4mm", "property": "surface energy and work function", "of": {"face": "(1 0 1)", "terminations": ["Si, with Si at 0.58 Å and Rh at 1.51 Å beneath it as cut", "Eu, with Si at 0.92 Å beneath it as cut"]}, "method": {"name": "r²SCAN on a slab", "program": "dft", "known_error": "In our r²SCAN tests on four faces of Fe and Ni, work functions were 0.25 to 1.0 eV too low, and Fe's mean surface energy matched measurement; other magnets' are untested."}, "notes": ["The slab was started in the crystal's magnetic order, and no other was tried at the face.", "The surface stress is rough: in our test on one face of a metal, it went from 0.8 to 1.9 N/m with the mesh and the thickness.", "The moments are sizes, for each element's outermost atoms, however deep those lie. Each is within a sphere whose radius is about 0.4 of its atom's shortest bond, so a change in that bond at the face changes the value by that alone.", "The cut breaks 26.6 Eu–Si (3.09 to 3.33 Å), 8.9 Eu–Rh (3.33 Å), 4.4 Rh–Si (2.36 Å) and 4.4 Si–Si (2.58 Å) bonds per nm², for the two new faces together.", "The slab's two sides differ, so its energy and stress are their means, and any pair of numbers is in the order of the terminations.", "The slab is bare and stoichiometric. A learned potential (PET-OMat) chose its cut and starting positions, from which r²SCAN relaxed it, with its middle held. A reconstruction may have been missed, and no other thickness was tried.", "The remaining notes are on the crystal's structure and ground state.", "r²SCAN puts Eu's filled 4f levels too high, which narrows the gap of a compound of divalent Eu or closes it, and its volume can be 5% too small. It also binds trivalent Eu too weakly, by about 0.6 eV for each Eu atom beyond its usual error, in our test against measurement.", "r²SCAN can choose the wrong magnetic order in a metal."], "values": {"mean_surface_energy_J_per_m2": 1.35, "work_function_eV": [4.87, 2.17], "mean_tensile_surface_stress_averaged_over_directions_N_per_m": 1.3, "outer_atoms_move_out_from_slab_middle_A": [{"Si": -0.1}, {"Eu": -0.16}], "moment_within_spheres_of_topmost_atoms_μB": [{"Eu": 6.66}, {"Eu": 6.79}], "their_moment_within_spheres_in_the_crystal_μB": [{"Eu": 6.66}, {"Eu": 6.66}]}, "structure": {"cell": {"a": 4.2, "c": 9.883}, "sites": [["Eu", "2a", 0, 0, 0], ["Rh", "2a", 0, 0, 0.347], ["Si", "2a", 0, 0, 0.5869], ["Si", "4b", 0, 0.5, 0.2382]], "relaxed_in": "r²SCAN", "starting_structure": "a calculated one from the Materials Project", "slab": {"atoms": 30, "thickness_A": 11.6, "surface_cell": {"a": 4.2, "b": 10.74, "gamma": 90.0}}}, "ground_state": {"method": "r²SCAN", "program": "dft", "energy_above_hull_meV_per_atom": 0, "magnetic_order": "antiferromagnetic"}, "notes_on_the_results": {"notes": ["Another cut of this face gives 1.36 J/m², as the mean of its two sides."]}, "run_times": {"this_property": ["The learned potential PET-OMat, first guess at the structure, which DFT may not use (10 atoms): 10 s on 4 vCPUs (AMD EPYC).", "The learned potential PET-OMat, screening and relaxations of candidate slabs, 3 runs (at most 96 atoms): from 25 s (1 face) to 3.1 min (12 faces) on 16 vCPUs, summing to 4.8 min.", "r²SCAN relaxation in a fixed cell, 4 runs (spin-polarised, cell with vacuum): from 54 s (20 atoms, 81 k-points, 4 steps) to 4.0 min (30 atoms, 36 k-points, 5 steps) on 16 vCPUs (Intel Xeon), summing to 9.8 min.", "r²SCAN single point, 7 runs (spin-polarised): from 27 s (10 atoms, 1,183 k-points) to 6.2 min (30 atoms, 78 k-points, cell with vacuum) on 16 vCPUs (Intel Xeon), summing to 14 min.", "Together these used 7.8 vCPU-hours.", "These runs were for 4 cuts of its faces together."]}}